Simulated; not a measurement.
{"formula": "LaPd2Zn", "space_group": "R-3m", "property": "relaxed structure and formation energy", "method": {"name": "r²SCAN", "program": "dft", "known_error": "On alloys and other crystals with few anions or none in our tests, it missed measured formation enthalpies by 0.05 eV per atom and volumes by 1.5% on average. Its competing phases and elements may have used any of our builds. Put on one zero, their energies agreed within 0.13 meV per atom in nine of ten, but about one magnetic run in fifty ended in another state."}, "notes": ["A learned potential took the relaxation's first steps, and DFT finished it. No distortion of lower symmetry was looked for, except any that an order of spins or orbitals brings, so the crystal may be unstable against one.", "The hull is built from a list of measured and predicted phases of these elements, in the same method. Most of those were relaxed by a learned potential and then loosely by DFT, which in a few left the potential's cell as it was.", "In our tests the cohesive energies of 22 transition metals missed by 0.4 eV per atom on average, and a compound carries its elements' errors in proportion.", "The states at the Fermi level are averaged over about 0.1 eV.", "The formation energy is relative to double hcp La, fcc Pd (ferromagnetic in r²SCAN, unlike the real metal; the moments lower that metal by about 10 meV per Pd atom) and hcp Zn.", "Our list of phases has no other structure of this formula, so none was compared."], "values": {"formation_energy_eV_per_atom": -0.774, "energy_above_hull_meV_per_atom": 8, "cohesive_energy_eV_per_atom": 4.18, "band_gap_eV": 0.0, "states_at_fermi_level_per_eV_per_atom": 0.46, "unenhanced_sommerfeld_coefficient_mJ_per_K2_per_mol_of_atoms": 1.09, "density_g_per_cm3": 8.45, "volume_Å3_per_atom": 20.5, "magnetic_order": "none", "dimensions_of_bonding": 3, "is_polar": false, "nearest_neighbours_Å": {"Pd–Zn": 2.61, "La–Pd": 3.08}, "neighbours": {"La": "8 Pd (2 at 3.08 and 6 at 3.12 Å) and 6 Zn at 3.53 Å", "Pd": "3 Zn at 2.61 Å, 3 Pd at 2.83 Å and 4 La (1 at 3.08 and 3 at 3.12 Å)", "Zn": "6 Pd at 2.61 Å and 6 La at 3.53 Å [distorted icosahedron]"}, "lowest_mixture_of_other_formulas": [{"formula": "La6Pd13Zn4", "space_group": "Im-3m", "share_of_atoms": 0.697, "formation_energy_eV_per_atom": -0.825, "structure_is_from": "the Materials Project"}, {"formula": "La3Pd4Zn4", "space_group": "Immm", "share_of_atoms": 0.167, "formation_energy_eV_per_atom": -0.721, "structure_is_from": "the Materials Project"}, {"formula": "LaPd2Zn3", "space_group": "P6/mmm", "share_of_atoms": 0.136, "formation_energy_eV_per_atom": -0.64, "structure_is_by_analogy": true}], "energy_above_that_mixture_meV_per_atom": 8}, "structure": {"cell": {"a": 4.393, "c": 14.719}, "sites": [["La", "3a", 0, 0, 0], ["Pd", "6c", 0, 0, 0.2095], ["Zn", "3b", 0, 0, 0.5]], "relaxed_in": "r²SCAN", "before_relaxation": {"source": "a calculated one from the Alexandria database", "space_group": "R-3m", "cell": {"a": 4.437, "c": 14.661}, "sites": [["La", "3a", 0, 0, 0], ["Pd", "6c", 0, 0, 0.2112], ["Zn", "3b", 0, 0, 0.5]]}}, "notes_on_the_results": {"notes": ["The relaxed crystal is itself among the listed phases, one from Alexandria.", "No lower state came from starting with parallel or opposed spins."]}, "run_times": {"relaxation_and_ground_state": ["The learned potential PET-MAD, first guess at the structure, which DFT may not use (4 atoms): 16 s on 4 vCPUs (Intel Xeon).", "r²SCAN single point, 8 runs: from 5 s (4 atoms, 448 k-points, light settings) to 22 s (8 atoms, 224 k-points, spin-polarised, light settings) on 4 vCPUs (AMD EPYC), summing to 72 s.", "r²SCAN single point (8 atoms, 256 k-points, spin-polarised, light settings): 7 s on 16 vCPUs (AMD EPYC).", "r²SCAN relaxation (4 atoms, 675 k-points, 5 steps): 8 s on 4 vCPUs (AMD EPYC).", "r²SCAN relaxation (4 atoms, 2,700 k-points, 6 steps): 11 s on 16 vCPUs (AMD EPYC).", "r²SCAN single point with band energies (4 atoms, 675 k-points, bands at 292 k-points): 16 s on 4 vCPUs (AMD EPYC).", "Together these used 12 vCPU-minutes."]}}